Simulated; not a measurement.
{"formula": "BaZn(BO3)F", "space_group": "P-6", "property": "point defect", "of": {"defect": "Al on Zn's site"}, "method": {"name": "r²SCAN supercell at one k-point, searched from several starting structures in PBEsol, corrected for its size, and set against HSE06's band edges", "program": "VASP 6.6.1, with our DFT code for the band edges and the permittivity, and pydefect 0.10.1 for the correction"}, "notes": ["Charges from +1 to −1 were calculated, in a supercell of 56 atoms whose images lie 10.0 Å apart. There, at one mean-value k-point, away from Γ, VASP relaxed eleven defect structures with PBEsol, and then, with r²SCAN, the best at each charge that the defect held. A relaxation stops, often at its first step in the second functional, once it is predicted to gain under 4 meV more in the first or 8 meV in the second, and that gain is counted. One that runs out of steps may have up to 50 meV left. The size correction (after Kumagai and Oba) uses a static permittivity of 8.9 to 11.7 by axis.", "The remaining notes are on the crystal's structure and ground state.", "The gap in r²SCAN is typically 20 to 30% too narrow, by our tests."], "caution": "Some of these results are doubtful; see the notes after them.", "structure": {"cell": {"a": 5.062, "c": 4.294}, "sites": [["Ba", "1a", 0, 0, 0], ["Zn", "1d", "1/3", "2/3", 0.5], ["B", "1f", "2/3", "1/3", 0.5], ["O", "3k", 0.3837, 0.074, 0.5], ["F", "1c", "1/3", "2/3", 0]], "relaxed_in": "r²SCAN", "starting_structure": "a measured one from the Crystallography Open Database"}, "values": {"host_band_gap_eV": 5.47, "stable_charges": [1, -1], "transition_levels": [{"charges": "+1/-1", "above_valence_band_eV": 4.97, "below_conduction_band_eV": 0.5}], "formation_energy_with_fermi_level_at_valence_band_top_eV": {"+1": -2.99, "-1": 6.95}, "formation_energy_with_fermi_level_in_mid_gap_eV": -0.26, "growth_for_these_energies": {"favours_the_defect": "most", "chemical_potentials_from_elements_at_0_K_eV": {"Al": -3.59, "Zn": 0.0}, "in_equilibrium_with": ["the phases into which the crystal would decompose, in its place", "elemental Zn", "solid ZnO from the Materials Project", "solid ZnAl₂O₄ from the Materials Project"]}}, "ground_state": {"method": "r²SCAN", "program": "our DFT code", "energy_above_hull_meV_per_atom": 8, "magnetic_order": "none"}, "notes_on_the_results": {"notes": ["Aligned by the mean electrostatic potential, HSE06's valence-band top lies 0.88 eV below r²SCAN's, and its conduction-band bottom 0.38 eV above r²SCAN's, whose gap is 4.21 eV with the supercell's settings. Unless it is said below, a deep level stays put while those edges move, so its depth changes by that edge's shift.", "The level (+1/−1) takes more than one electron at once (negative U), and there the charge 0 lies 0.43 eV higher by a hydrogen-like estimate.", "At a charge of +1, it has 3 O at 1.80 Å and 2 F at 1.86 Å, where Zn had 3 O at 1.95 Å and 2 F at 2.15 Å. At a charge of −1, it has 3 O at 1.78 to 1.81 Å, where Zn had 3 O at 1.95 Å and 2 F at 2.15 Å (of which 2 F are now 2.77 to 3.27 Å away), and lies 0.6 Å off the site, and one F atom has moved 3.0 Å off its site.", "These energies put the crystal 8 meV per atom above its competing phases of other formulas, which is within the functional's error, so it is taken as level with them, which narrows the chemical potentials' range or fixes them.", "At a charge of −1 the extra electrons spread widely from each of the search's usual starting structures that settled in PBEsol, whose conduction band lies too low. So four distorted starting structures were relaxed again at a k-point where that band lies 0.88 eV higher. The lowest structure that kept those electrons localised was relaxed in r²SCAN at the usual k-point, and kept them there too.", "F₂ and O₂ are taken as no richer than at 1000 K and 1 bar, and all else is at 0 K. With the Fermi level less than 2.99 eV above the valence-band top its energy is below zero, so it would form until it had pushed the Fermi level back.", "Only the nearest neighbours are listed, so longer bonds may be left out. HSE06 often makes so wide a gap too narrow, by a few tenths of an eV or, in the widest, by over 2 eV, so levels may lie further from one edge or both than is given, and one just inside the true gap may be missed. The edges' error also passes into the formation energies of charged states, and of those with a shallow or localised carrier."], "on_the_method": {"known_error": "Twenty donors' levels were 0.15 eV from measured ones on average, but the seven deeper than 0.1 eV were 0.4 off and the worst 1.4; formation energies were 0.5 eV off for Schottky and Frenkel pairs, nearly all in halides, and a like calculation of neutral oxygen vacancies was 0.8 eV off."}}, "run_times": {"this_property": ["Our DFT code, r²SCAN single point (7 atoms, 150 k-points): 5 s on 4 vCPUs (Intel Xeon 6975P-C).", "Our DFT code, HSE06 single point with band energies (7 atoms, 80 k-points, bands at 3 k-points): 20 s on 16 vCPUs (AMD EPYC).", "Our DFT code, r²SCAN single point with band energies (7 atoms, 252 k-points, bands at 4 k-points): 7 s on 4 vCPUs (AMD EPYC).", "Our DFT code, r²SCAN DFPT Γ-point phonons, permittivity and Born charges with their ground state (7 atoms, 150 k-points, further k-points of its own for the field's response): 10 s on 16 vCPUs (AMD EPYC).", "pydefect, finite-size charge corrections, 11 runs: 2 to 4 s each on 4 vCPUs (AMD EPYC), summing to 30 s.", "Its runs, timed or not, include those on the perfect crystal, and any on an element, but not those behind its hull of competing phases."]}}